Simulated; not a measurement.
{"formula": "CuCr2O4", "space_group": "I4_1/amd", "property": "surface energy and band edges", "of": {"face": "(1 0 1)", "terminations": ["half a plane of Cr, with Cu at 0.62 Å beneath it as cut", "half a plane of Cr, with Cu at 0.57 Å beneath it as cut"]}, "method": {"name": "r²SCAN on a slab, with HSE06 for the band edges that are marked so", "program": "dft", "known_error": "Magnets with a gap are untested, and on ten faces of other crystals ionisation energies were on average 0.8 eV too low in r²SCAN and 0.4 eV off in HSE06, and up to 1.7 and 1.1 too low."}, "notes": ["The slab was started in the crystal's magnetic order, and no other was tried at the face.", "The band edges given are the crystal's own.", "The surface stress is rough: in our test on one face of a metal, it went from 0.8 to 1.9 N/m with the mesh and the thickness.", "The moments are sizes, for each element's outermost atoms, however deep those lie. Each is within a sphere whose radius is about 0.4 of its atom's shortest bond, so a change in that bond at the face changes the value by that alone.", "The cut leaves half of one plane on each side, and a face that ends in a whole plane can have very different values.", "The cut breaks 10.2 Cr–O (1.97 to 1.99 Å) and 6.8 Cu–O (1.94 to 1.99 Å) bonds per nm², for the two new faces together.", "The slab's two sides differ, so its energy and stress are their means, and any pair of numbers is in the order of the terminations.", "The slab's atoms weren't shaken in DFT, so any distortion that orders the orbitals at the face may have been missed. In our tests with a U on six faces whose ions have a choice of orbitals, shaking lowered two surface energies, by 12 and 23%.", "The slab is bare and stoichiometric. A learned potential (PET-OMat) chose its cut and starting positions, from which r²SCAN relaxed it, with its middle held. A reconstruction may have been missed.", "The remaining notes are on the crystal's structure and ground state.", "r²SCAN binds monovalent Cu in oxides too weakly against divalent Cu and the metal, by about 0.1 eV for each Cu atom in our test against measurement. So it makes Cu₂O unstable against CuO and Cu, though the real one is stable.", "r²SCAN can choose the wrong magnetic order, or give one to a crystal that really has none."], "caution": "Some of these results are doubtful; see the notes after them.", "values": {"mean_surface_energy_J_per_m2": 1.67, "ionisation_energy_eV": [4.07, 4.02], "electron_affinity_eV": [3.81, 3.77], "ionisation_energy_hse06_eV": [5.4, 4.85], "electron_affinity_hse06_eV": [3.23, 2.68], "work_function_eV": [3.91, 3.87], "mean_tensile_surface_stress_averaged_over_directions_N_per_m": -1.0, "outer_atoms_move_out_from_slab_middle_A": [{"Cr": -0.17}, {"Cr": -0.16}], "moment_within_spheres_of_topmost_atoms_μB": [{"Cr": 2.24, "Cu": 0.26}, {"Cr": 2.25, "Cu": 0.25}], "their_moment_within_spheres_in_the_crystal_μB": [{"Cr": 2.3, "Cu": 0.53}, {"Cr": 2.3, "Cu": 0.53}]}, "structure": {"origin_choice": 2, "cell": {"a": 6.012, "c": 7.776}, "sites": [["Cu", "4a", 0, 0.75, 0.125], ["Cr", "8d", 0, 0, 0.5], ["O", "16h", 0, 0.0357, 0.2472]], "relaxed_in": "r²SCAN", "starting_structure": "a measured one from the Crystallography Open Database", "slab": {"atoms": 140, "thickness_A": 23.8, "surface_cell": {"a": 5.76, "b": 10.27, "gamma": 87.1}}}, "ground_state": {"method": "r²SCAN", "program": "dft", "energy_above_hull_meV_per_atom": 8, "magnetic_order": "antiferromagnetic", "kind_of_order_is_decided_in_this_method": false}, "notes_on_the_results": {"notes": ["The slab has next to no gap. That may be because its faces have states of their own or charge passes between them, but also because its d or f electrons have filled other orbitals than in the crystal, so all its values are doubtful.", "HSE06 was run on a mesh that is coarse for a slab with no gap, so its band edges are less sure.", "In r²SCAN+U (U = 1 eV on Cr) the crystal has a gap of 0.13 eV. Here it's relaxed and cut without the U, which our slabs keep only for closed shells, or for magnets with a clear gap. The slab's d or f electrons may still have settled in other orbitals than the crystal's, which isn't checked directly.", "Another cut of this face gives 1.73 J/m², as the mean of its two sides.", "The remaining notes are on the crystal's structure and ground state.", "In its magnetic order, a distortion shifts atoms by up to 0.04 Å, which is averaged out in the structure that is given.", "Without a U, the gap in r²SCAN of a compound with moments on an open d shell can be several times too narrow."]}, "run_times": {"this_property": ["The learned potential PET-OMat, first guess at the structure, which DFT may not use (14 atoms): 11 s on 4 vCPUs (AMD EPYC).", "The learned potential PET-OMat, screening and relaxations of candidate slabs, 4 runs: from 3.1 min (at most 96 atoms, 1 face) to 6.6 min (at most 96 atoms, 12 faces) on 16 vCPUs, summing to 16 min.", "r²SCAN single point, 8 runs (spin-polarised): from 51 s (28 atoms, 144 k-points) to 5.4 min (140 atoms, 16 k-points, cell with vacuum) on 16 vCPUs (AMD EPYC), summing to 20 min.", "r²SCAN single point, 3 runs (14 atoms, spin-polarised): from 47 s (200 k-points) to 81 s (225 k-points) on 4 vCPUs (AMD EPYC), summing to 3.4 min.", "r²SCAN relaxation in a fixed cell, 2 runs (spin-polarised, cell with vacuum): 57 s (42 atoms, 16 k-points, 6 steps) and 4.8 min (84 atoms, 9 k-points, 10 steps) on 16 vCPUs (AMD EPYC).", "r²SCAN relaxation in a fixed cell, 14 runs (spin-polarised, cell with vacuum): from 69 s (42 atoms, 16 k-points, 7 steps) to 13 min (140 atoms, 25 k-points, 6 steps) on 16 vCPUs (AMD EPYC), summing to 68 min.", "r²SCAN relaxation in a fixed cell (140 atoms, 28 k-points, spin-polarised, cell with vacuum, 7 steps): 11 min on 32 vCPUs (AMD EPYC).", "r²SCAN single point, 26 runs (spin-polarised): from 29 s (42 atoms, 16 k-points, cell with vacuum) to 22 min (140 atoms, 15 k-points, cell with vacuum) on 16 vCPUs (AMD EPYC), summing to 2.3 h.", "r²SCAN single point, 2 runs (140 atoms, 60 k-points, spin-polarised, cell with vacuum): 9.1 to 50 min each on 32 vCPUs.", "HSE06 single point with band energies (14 atoms, 75 k-points, bands at 6 k-points, spin-polarised): 72 s on 16 vCPUs (AMD EPYC).", "r²SCAN single point with band energies, 2 runs (14 atoms, bands at 1 k-point, spin-polarised): 19 s (75 k-points) and 31 s (5×5×5 k-mesh) on 4 vCPUs (AMD EPYC).", "HSE06 single point, 5 runs (spin-polarised, cell with vacuum): from 7.9 min (42 atoms, 16 k-points) to 25 min (84 atoms, 8 k-points) on 16 vCPUs (AMD EPYC), summing to 74 min.", "HSE06 single point (84 atoms, 9 k-points, spin-polarised, cell with vacuum): 10 min on 32 vCPUs (AMD EPYC).", "r²SCAN single point with band energies (140 atoms, 16 k-points, bands at 16 k-points, spin-polarised, cell with vacuum): 11 min on 16 vCPUs (AMD EPYC).", "r²SCAN single point with band energies (140 atoms, 60 k-points, bands at 22 k-points, spin-polarised, cell with vacuum): 33 min on 32 vCPUs (Intel Xeon).", "Together these used 149 vCPU-hours.", "These runs were for 6 cuts of its faces together."]}}